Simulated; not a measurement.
{"formula": "NaLi2SbCl6", "space_group": "R3", "property": "spin–orbit splittings at the band edges", "method": {"name": "r²SCAN with spin–orbit coupling", "program": "dft", "known_error": "In our tests on 11 semiconductors with no atom heavier than tellurium, r²SCAN's split-off energies were typically 5% under the measured ones (in Carrier and Wei, arXiv:cond-mat/0403409), while its gaps are usually too narrow, and its spin splittings have had only one test against measurement (Sakano et al., arXiv:1205.3005)."}, "notes": ["The bands, and so the gap, were made self-consistent with spin–orbit coupling, with no atom moved.", "Coordinates of k are in the reciprocal axes of the conventional cell.", "The remaining notes are on the crystal's structure and ground state.", "The gap of a halide in r²SCAN is typically 25 to 35% too narrow, by our tests.", "With spin–orbit coupling a gap in r²SCAN is usually too narrow, so it needn't be nearer the real one than the gap without."], "values": {"r²SCAN_gap_without_the_coupling_eV": 3.81, "r²SCAN_gap_with_the_coupling_eV": 3.66, "valence_top_at": "near k = (0.28, −0.16, 0.5)", "conduction_bottom_at": "near k = (0, 0.03, 1.47)", "valence_spin_splitting_meV": 12, "conduction_spin_splitting_meV": 12, "conduction_spin_splitting_coefficient_α_eV_Å": 0.2}, "structure": {"cell": {"a": 6.696, "c": 18.009}, "sites": [["Na", "3a", 0, 0, 0], ["Li", "3a", 0, 0, 0.1901], ["Li", "3a", 0, 0, 0.7173], ["Sb", "3a", 0, 0, 0.5125], ["Cl", "9b", 0.0383, 0.3445, 0.7736], ["Cl", "9b", 0.0545, 0.7051, 0.2689]], "relaxed_in": "r²SCAN", "starting_structure": "a calculated one from the Alexandria database"}, "ground_state": {"method": "r²SCAN", "program": "dft", "energy_above_hull_meV_per_atom": 28, "magnetic_order": "none"}, "notes_on_the_results": {"notes": ["Without the coupling, the conduction edge at the zone-boundary point k = (0, 0, 1.5) has three levels within 602 meV. With it, the second pair of levels there lies 648 meV higher than the first, and the third 936 meV higher. The closest fit to one threefold level has a split-off energy of 573 meV. That doesn't count as a value, since levels so far apart may be unrelated, and fit by chance.", "Without the coupling, the valence edge isn't a threefold level that lies clear of the other bands, so it gets no split-off energy.", "Spins at the valence edge: the band's two branches lie 12 meV apart. The edge is a valley away from the k-points at which time reversal makes them meet, so it has no linear coefficient.", "Spins at the conduction edge: the band's two branches lie 12 meV apart. The edge lies 0.032 Å⁻¹ from the zone-boundary point k = (0, 0, 1.5), where time reversal makes them meet, and 3.6 meV lower than the band there. Near that point they part by 2αk, with a linear coefficient α of 0.20 eV Å across [0 0 1] and 0.06 along it. The spins mix Rashba's pattern with a radial one. Their component along any one axis makes up at most 49% of their squared length, with each direction of k weighted by its splitting squared. Rashba's pattern makes up 41% of the spins' squared length, with the same weights."]}, "run_times": {"this_property": ["r²SCAN+SOC single point with band energies (10 atoms, 50 k-points, with a search for the band edges over many further k-points): 34 s on 16 vCPUs (Intel Xeon)."]}}